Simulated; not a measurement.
{"formula": "CsPuSnTe3", "space_group": "P2_1/m", "property": "Mössbauer parameters", "of": {"nucleus": "119Sn"}, "method": {"name": "r²SCAN+rVV10", "program": "dft", "known_error": "In our tests its isomer shifts missed 27 measured ones by 0.12 mm/s on average, and its splittings were typically a quarter off, and too large for tin(II)."}, "notes": ["The parameters are for atoms at rest. Velocities are for the γ ray of 23.87 keV. The splitting has the sign of eQVzz, for the excited level's tabulated quadrupole moment Q of −132 mb (Stone, IAEA, INDC(NDS)-0833, 2021).", "The hyperfine field rests on the calculated magnetic order, leaves out its orbital and dipolar parts, and isn't given as a value. At Sb in Pd₂MnSb it was 15% too large (Phys. Rev. C 13, OSTI 7362589).", "The isomer shift is against CaSnO₃ or SnO₂, from the density at the nucleus by a straight line that is fitted to the measured shifts of 27 sites. How well it ranks similar crystals hasn't been tested.", "Spin–orbit coupling is left out, which can move the gradients at and beside Pu, Sn and Te. In our tests it moved some heavy elements' by next to nothing, and Bi's in Bi₂Se₃ by over half.", "The gradients are those of the magnetic state, whose order, uneven filling of the orbitals or slight distortion can give a site a gradient or an asymmetry that the structure's symmetry forbids.", "The remaining notes are on the crystal's structure and ground state.", "A partly filled 5f shell has several states in r²SCAN, and a calculation can end in one that is up to 0.1 eV per atom above the lowest, with another gap and another ranking of the magnetic orders.", "The ground state's two gaps alone don't show whether spin–orbit coupling has inverted the bands.", "With moments on an open 5f shell, the gap in r²SCAN+rVV10 was typically one to two thirds of HSE06's in our tests, both without spin–orbit coupling, which may narrow them.", "With spin–orbit coupling a gap in r²SCAN+rVV10 is usually too narrow, unless the bands are inverted, so it needn't be nearer the real one than the gap without.", "r²SCAN+rVV10 can choose the wrong magnetic order, or give one to a crystal that really has none."], "caution": "The crystal's structure or ground state is in some doubt; see the notes after the results.", "values": {"sites": {"Sn": {"isomer_shift_mm_per_s": 2.87, "quadrupole_splitting_mm_per_s": 0.82, "Vzz_1e21_V_per_m2": -9.58, "asymmetry": 0.41, "Vzz_axis": "at 31° to its shortest bond (to Te)", "contact_hyperfine_field_T": null}}}, "structure": {"cell": {"a": 9.731, "b": 4.464, "c": 12.211, "beta": 111.01}, "sites": [["Cs", "2e", 0.2233, 0.25, 0.2726], ["Pu", "2e", 0.6304, 0.25, 0.1594], ["Sn", "2e", 0.1285, 0.25, 0.5538], ["Te", "2e", 0.1239, 0.25, 0.7847], ["Te", "2e", 0.6094, 0.25, 0.8974], ["Te", "2e", 0.6595, 0.25, 0.4283]], "relaxed_in": "r²SCAN+rVV10", "starting_structure": "a calculated one from the Alexandria database"}, "ground_state": {"method": "r²SCAN+rVV10", "program": "dft", "energy_above_hull_meV_per_atom": 11, "magnetic_order": "ferromagnetic", "kind_of_order_is_decided_in_this_method": false}, "notes_on_the_results": {"notes": ["At Sn the calculation gives a contact hyperfine field of −0.1 T, counted as positive along the crystal's net spin moment.", "By Löwdin's projections, Sn's valence shell holds 1.66 s and 2.16 p electrons, of which the p orbital along the axis of Vzz holds 0.78 electrons, and the two across it 0.69 each on average. These counts move charge from anions to cations, so they compare only between sites with like neighbours, and to about 0.03 electron. In our tests an imbalance of under 0.2 electron followed the gradient poorly. In a few test crystals an s electron was worth about +3.6 mm/s of shift, and a p electron −0.4.", "The remaining notes are on the crystal's structure and ground state.", "The ground state's moments on plutonium are the spins alone, without the orbital moments that spin–orbit coupling brings. The real moments on plutonium, and their order, may be quite different, or they may vanish.", "The magnetic order is undecided, since the states that were compared may fill their orbitals differently."]}, "run_times": {"this_property": ["r²SCAN+rVV10 single point with electric field gradients (12 atoms, 72 k-points, spin-polarised): 1.8 min on 16 vCPUs (Intel Xeon).", "r²SCAN+rVV10 single point (12 atoms, 72 k-points, spin-polarised): 2.2 min on 16 vCPUs (Intel Xeon).", "Together these used 64 vCPU-minutes."]}}